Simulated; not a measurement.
{"formula": "Rb2CuCl4", "space_group": "Cmce", "property": "orbital make-up of the electronic states", "method": {"name": "r²SCAN+U+rVV10 (U = 3 eV on Cu), with Löwdin's projections of the states", "program": "our DFT code", "known_error": "In our tests on eleven compounds of Cr to Ni, VASP's U, which acts on other orbitals than our DFT code's, gave the d states 1 to 9 points more of the valence edge, in one made the lowest empty state another band's, and moved the d states' centre up by up to 0.4 eV and the anion's p down by up to 0.6 in the five where those were compared, while another choice of orbitals often changes a share by 10 to 60% of itself."}, "notes": ["Our DFT code projects the states on free atoms' orbitals, made orthogonal by Löwdin's method, and our own script averages over energy, so counts and shares are approximate.", "A shell's centre is the mean energy of the middle 80% of its filled states, over all its element's atoms, and its marks are the means around their 10% and 90% points. Its count includes its share of the bonds, so a formally empty shell has one too.", "Energies are from the valence-band top, and states are counted down to −12 eV, or −17 for Rb 4p and Cl 3p. A shell may have gaps between its marks, so its centre is a mean and needn't be a level. Weight in a distant band can pull a mark far out, and the centre too.", "The U lowers the filled states of the shell that it acts on and raises the empty ones, so these figures depend on its size.", "The shares of the highest filled and the lowest empty state are means over any states that are degenerate with them. Those within 0.3 eV can differ, since a flatter band nearby can outweigh that state.", "The rest of the states lies in shells that aren't named, such as most elements' outer s, or in no orbital, as between the atoms. Most metals' empty p shells aren't projected on, so their neighbours' counts and shares take in part of that weight.", "These states are calculated without spin–orbit coupling, which would split Rb 4p.", "The remaining notes are on the crystal's structure and ground state.", "In our tests on five chlorides and bromides, the gap in r²SCAN with a U was up to 1.5 eV too narrow.", "r²SCAN+U+rVV10 can choose the wrong magnetic order, or give one to a crystal that really has none."], "caution": "The crystal's structure or ground state is in some doubt; see the notes after the results.", "structure": {"cell": {"a": 15.555, "b": 7.063, "c": 7.063}, "sites": [["Rb", "8d", 0.3606, 0, 0], ["Cu", "4a", 0, 0, 0], ["Cl", "8d", 0.152, 0, 0], ["Cl", "8f", 0, 0.2269, 0.2269]], "relaxed_in": "r²SCAN+U+rVV10 (U = 3 eV on Cu)", "starting_structure": "a measured one from the Crystallography Open Database"}, "values": {"filled_shells": {"Rb 4p": {"electrons_per_atom": 6.0, "centre_eV": -9.17, "lower_mark_eV": -9.2, "upper_mark_eV": -9.1}, "Cu 3d": {"electrons_per_atom": 9.3, "centre_eV": -3.49, "lower_mark_eV": -4.8, "upper_mark_eV": -1.6}, "Cl 3p": {"electrons_per_atom": 5.7, "centre_eV": -1.8, "lower_mark_eV": -3.9, "upper_mark_eV": -0.7}}, "shares_within_0.3_eV_of_the_valence_band_top_percent": {"Cl 3p": 79, "Cu 3d": 19, "the rest": 2}, "shares_within_0.3_eV_of_the_conduction_band_bottom_percent": {"Cu 3d": 53, "Cl 3p": 43, "the rest": 4}, "shares_of_the_highest_filled_state_percent": {"Cl 3p": 77, "Cu 3d": 21, "the rest": 2}, "shares_of_the_lowest_empty_state_percent": {"Cu 3d": 54, "Cl 3p": 41, "the rest": 5}, "other_spins_edge_below_the_valence_band_top_eV": 0.59, "other_spins_edge_above_the_conduction_band_bottom_eV": 3.45, "top_and_bottom_have_opposite_spins": true}, "ground_state": {"method": "r²SCAN+U+rVV10", "program": "our DFT code", "energy_above_hull_meV_per_atom": 0, "magnetic_order": "ferromagnetic", "kind_of_order_is_decided_in_this_method": false}, "notes_on_the_results": {"notes": ["The highest energy at which Rb 4p holds most of the states is −9.08 eV, and the next band begins 3.45 eV above that.", "The remaining notes are on the crystal's structure and ground state.", "The magnetic order is undecided, since the lowest states are too close to rank with confidence.", "The electrons with a U may settle in several states, and this is the lowest that a search found in this cell."]}, "run_times": {"this_property": ["Our DFT code, r²SCAN+U+rVV10 single point with density of states (14 atoms, 4×4×4 k-mesh, 648-point k-mesh for the density of states, spin-polarised): 64 s on 16 vCPUs (AMD EPYC)."]}}